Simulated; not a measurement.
{"formula": "HfSbH", "space_group": "P-6m2", "property": "refractive index and optical absorption", "method": {"name": "r²SCAN by independent particles, moved to HSE06's gap, without excitons, local fields, phonons or spin–orbit coupling", "program": "dft"}, "notes": ["Optical spectrum by independent particles, in the DFT code with r²SCAN, without excitons, local fields, phonons or spin–orbit coupling. Every transition is moved up by 0.14 eV, which makes the least direct gap 0.25 eV, as in HSE06. That is also its band gap.", "The remaining notes are on the crystal's structure and ground state.", "With spin–orbit coupling a gap in r²SCAN is usually too narrow, so it needn't be nearer the real one than the gap without."], "caution": "Some of these results are doubtful; see the notes after them.", "values": {"refractive_index_at_589_nm": null, "onset_of_direct_absorption_at_1_per_μm_eV": null}, "structure": {"cell": {"a": 3.75, "c": 3.932}, "sites": [["Hf", "1a", 0, 0, 0], ["Sb", "1d", "1/3", "2/3", 0.5], ["H", "1e", "2/3", "1/3", 0]], "relaxed_in": "r²SCAN", "starting_structure": "a calculated one from the Open Quantum Materials Database"}, "ground_state": {"method": "r²SCAN", "program": "dft", "energy_above_hull_meV_per_atom": 0, "magnetic_order": "none"}, "notes_on_the_results": {"notes": ["The unshifted direct gap is under 0.15 eV. The dipoles grow as one over that gap, and a shift doesn't shrink them, so the absorption near the edge can be far too high. So none of the figures in these notes is given as a value.", "The transition across r²SCAN's least direct gap, at A, is allowed: its Kane energy 2|p|²/m is 9.62 eV, as a mean over polarisations (14 across c and 0.00 along c). That is summed over the 2 transitions within about 0.03 eV of the lowest.", "Averaged over polarisations, absorption reaches 1 per μm (10⁴ cm⁻¹) at 0.28 eV, which is 0.03 eV above the band gap of 0.25 eV, and 10 per μm at 1.12 eV. At 589 nm (2.10 eV) it is 66 per μm.", "Some polarisation reaches 1 per μm at 0.26 eV, and at 0.64 eV all of them do, a spread of 0.38 eV. By axis, it is first reached at 0.26 eV across c and 0.64 eV along c.", "Up to 7 eV, the mean ε₂, smoothed by 0.1 eV, has peaks of 31 at 2.1 eV and 19 at 4.1 eV.", "With the ions held, the mean permittivity is 26.56 in the static limit, for a long-wave index of 5.15 and a birefringence of 0.377. At 589 nm the mean refractive index is 5.08 (4.51 across c and 6.12 along c), with a birefringence of 1.604. That photon's energy lies above the direct gap, so the index there is the real part of a complex one, and can change fast with the wavelength. The mean index doesn't rise from 656 nm to 486, where it is 5.94 and 3.26, so it has no Abbe number.", "Sunlight (AM1.5G) offers 69.0 mA/cm² above the band gap of 0.25 eV, of which a film 500 nm thick on a mirror, with no reflection at its front, absorbs 68.2. With only the radiative loss of a perfect absorber with that gap, the film's efficiency would be 2.9%.", "The shift exceeds the gap that it corrects, so the strength of the absorption near the edge is uncertain. If p, d or f levels of Sb form a band edge, spin–orbit coupling mixes them, which can shrink the spread between polarisations.", "The remaining notes are on the crystal's structure and ground state.", "In r²SCAN, a gap as narrow as this crystal's is often half the real one, or less."], "on_the_method": {"known_error": "Our tests don't cover a spectrum that fails its checks."}}, "run_times": {"this_property": ["HSE06 single point with band energies, 3 runs (3 atoms, 7×7×7 k-mesh): from 9 s (bands at 3 k-points) to 13 s (bands at 4 k-points) on 16 vCPUs (AMD EPYC), summing to 34 s.", "r²SCAN single point with independent-particle optics (3 atoms, 900 k-points, 37 bands, k·p interpolation between the k-points): 26 s on 4 vCPUs (Intel Xeon).", "r²SCAN single point with independent-particle optics (3 atoms, 900 k-points, 1 k-point for the optics, 10 empty bands): 10 s on 4 vCPUs (Intel Xeon).", "Together these used 11 vCPU-minutes."]}}